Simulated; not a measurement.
{"step": "MoCp(CO)2(NO)* + H* → Mo(CO)2(NO)* + CpH*", "abbreviations": {"CpH": "cyclopentadiene, C5H6", "Cp": "cyclopentadienyl, C5H5"}, "face": "Mo(111)", "about": "Part of a network of reactions for the thermal atomic layer deposition of Mo on itself. The slab was cut from the crystal at rev-vdW-DF2's lattice (a = 3.149 Å), and is 9.7 Å thick, with its lowest 50% of atoms held. In rev-vdW-DF2 its surface energy is 8% above that of the lowest face that was tried, (110). In rev-vdW-DF2's tests of this slab with Cl, CO and an adatom, a finer k-mesh than the energies' moved an energy of adsorption by up to 0.03 eV (1.5%), a wider cell (where the site was the same) by 0.010 eV (0.6%), and more held layers by 0.06 eV (3.7%), where the percentages are of those energies' mean size.", "method": "Plane-wave PAW DFT in our DFT code. rev-vdW-DF2 made the structures and vibrations, from starts that learned potentials proposed, and r²SCAN+rVV10, optB88-vdW and RPBE are single points on those structures. optB88-vdW is close kin to rev-vdW-DF2, so their agreement shows little, and RPBE has no dispersion, so it binds large fragments too weakly. A star marks what is adsorbed. Each fragment is alone in its cell on a clean face, where a film that grows is crowded and rough. Energies are electronic, with no zero-point energy unless they say so. The slab is Mo108, with its lowest 54 atoms held, in a cell of 1.55 nm² by 27.5 Å, with a dipole correction. Its k-mesh is 2×2 shifted for structures and 2×2 shifted for energies, which are extrapolated from a Gaussian smearing of 0.2 eV. Each energy had a search for lower electronic states. rev-vdW-DF2's also tested for a magnet, and the other methods have spin only where it found one. Wavenumbers are with the slab held still, so by the reduced mass the stretch of a bond to one of its atoms is too low, by up to about half where that atom is much the lighter. Reactants and products are each at their lowest found, and apart, from runs that aren't among those timed here. For a metal complex that any cycle doses, a whole silane, H2, O2, O3 and N2O, that is only among the forms in which it lands from the gas. Atoms count as bonded within 1.22 times the sum of their covalent radii plus 0.1 Å, and hollows of different stacking aren't told apart.", "search": "The learned potential PET-MAD began 32 scans, and refined the lowest, which it also tried at 24 other places. Another learned potential climbed from 32 copies of the lowest tops. DFT tried 2 of the lowest paths, and a lower one may exist. Moves between sites and conformers are taken to be faster than the step. One calculator jumped between all these structures, which is the likely cause of any warning on its trajectory's energy.", "known_errors": ["Against 15 barriers of small molecules on Ru, Rh, Ir and NiAl, derived from measurements (three are those of functionals that match molecular beams, one of them RPBE), the mean absolute error was 0.41 eV (46% of the mean size) in rev-vdW-DF2, 0.50 (55%) in r²SCAN+rVV10, 0.35 (39%) in optB88-vdW and 0.16 (18%) in RPBE. On average rev-vdW-DF2 put the 7 from the gas 0.56 eV (77%) too low, the 5 splittings on the surface 0.29 eV (31%) too low and the 3 recombinations 0.28 eV (22%) too high. In rev-vdW-DF2, 29 differences between them of over 0.2 eV (0.87 on average) were 58% off, and 86% had the right sign. So rev-vdW-DF2 missed our pass mark (0.2 eV and 25%, with differences under 50% off and 85% right in sign). RPBE met it. Trends between faces are barely tested. No measured case had a halogen, a precursor or a large ligand, or was on Mo or a silicide.", "In all 26 whole reactions that were checked against tabulated enthalpies (of metal halides, carbonyls and RuO₄), all four methods put the way from the gaseous precursor to the film too far uphill, by a mean 1.6 to 1.9 eV a molecule (47% to 57% of the mean size). Their spread doesn't show this error, and how it's shared among the steps is unknown.", "A random 162 steps were searched again on PET-MAD alone, about three times as hard and from another seed. In rev-vdW-DF2 its top was over 0.1 eV lower (about 14% of a typical barrier) in 24, and that much higher in 11. Only 10 of the lower ones were converged saddles that lead to the products, and those were at most 0.5 eV lower.", "As a test of the program alone, VASP made r²SCAN+rVV10 single points on the same structures for 1099 steps of smaller fragments without spin. Its barriers differed from our DFT code's by a mean 0.004 eV (0.6% of their mean size), and by at most 0.03."], "outcome": "The top is a saddle that was converged on DFT's forces, with a negative curvature along its mode. DFT relaxations from its two sides gave the structures before and after it. Those could stop at 0.05 eV/Å, so either may be a shelf and no true minimum. It's the highest point of a path of several stages, not all of which DFT followed.", "top_above_the_reactants_eV": {"rev-vdW-DF2": 1.47, "r²SCAN+rVV10": 1.56, "optB88-vdW": 1.54, "RPBE": 1.69, "range": "0.22 eV, 14% of their mean size (0.09 eV without RPBE)"}, "reaction_energy_eV": {"rev-vdW-DF2": 0.46, "r²SCAN+rVV10": 0.48, "optB88-vdW": 0.5, "RPBE": 0.42, "range": "0.08 eV, 17% of their mean size (0.04 eV without RPBE)", "signs": "agree"}, "rates": {"about": "By transition-state theory, at kT/h over the highest in free energy of the top and the two sides, with no tunnelling, diffusion or count of equivalent paths. Where two fragments meet, a constant is per site, and is to be multiplied by both coverages. The adsorbate's atoms vibrate harmonically on a rigid slab, with imaginary modes and those under 50 cm⁻¹ raised to that, which understates the entropy of what is loosely bound.", "°C": [200, 300, 400], "forward": {"rev-vdW-DF2_zero_point_change_to_the_top_eV": 0.0, "rev-vdW-DF2_prefactor_over_the_top_at_300_°C_per_s": "9.7e+12", "log10_rate_constant_per_s": {"rev-vdW-DF2": [-2.7, 0.1, 2.0], "r²SCAN+rVV10": [-3.7, -0.8, 1.3], "optB88-vdW": [-3.4, -0.5, 1.5], "RPBE": [-5.0, -1.8, 0.4], "range": [2.3, 1.9, 1.6], "range_without_RPBE": [1.0, 0.9, 0.7]}}, "backward": {"rev-vdW-DF2_zero_point_change_to_the_top_eV": -0.03, "rev-vdW-DF2_prefactor_over_the_top_at_300_°C_per_s": "1.0e+13", "log10_rate_constant_per_s": {"rev-vdW-DF2": [2.6, 4.5, 5.8], "r²SCAN+rVV10": [1.7, 3.7, 5.2], "optB88-vdW": [2.2, 4.2, 5.5], "RPBE": [-0.2, 2.1, 3.8], "range": [2.8, 2.4, 2.0], "range_without_RPBE": [0.9, 0.8, 0.6]}}}, "in_rev-vdW-DF2": {"apart": {"MoCp(CO)2(NO)*": "Mo to 6 Mo; C to 1 Mo (×6); O to 1 Mo; C to 2 Mo; O to 2 Mo (×2); N to 2 Mo", "H*": "H to 2 Mo", "Mo(CO)2(NO)*": "Mo to 7 Mo; C to 2 Mo; O to 2 Mo (×3); C to 1 Mo; N to 2 Mo", "CpH*": "C to 1 Mo (×2); C to 2 Mo (×2)"}, "along_the_path": {"before": {"eV_against_the_top_on_the_structures_mesh": -0.79, "parting_Mo1–C2_Å": 2.69, "forming_C10–H18_Å": 2.42, "bonded": "Mo to 7 Mo; C to 1 Mo (×5); C to 2 Mo (×2); O to 2 Mo (×3); N to 2 Mo; H to 3 Mo"}, "top": {"eV_against_the_top_on_the_structures_mesh": 0.0, "parting_Mo1–C2_Å": 2.6, "forming_C10–H18_Å": 1.18, "bonded": "Mo to 7 Mo; C to 1 Mo (×4); C to 2 Mo (×3); O to 2 Mo (×3); N to 2 Mo; H to 1 Mo"}, "after": {"eV_against_the_top_on_the_structures_mesh": -0.3, "parting_Mo1–C2_Å": 2.59, "forming_C10–H18_Å": 1.09, "bonded": "Mo to 7 Mo; C to 1 Mo (×4); C to 2 Mo (×3); O to 2 Mo (×3); N to 2 Mo"}}, "at_the_top": {"bonds_to_the_slab_Å": {"Mo1–Mo(s)": [2.62, 2.83, 2.91, 2.91, 3.04, 3.06, 3.19], "C2–Mo(s)": [2.31], "C4–Mo(s)": [2.53], "C6–Mo(s)": [2.5], "C8–Mo(s)": [2.3, 2.7], "C10–Mo(s)": [2.29], "C12–Mo(s)": [2.02, 2.16], "O13–Mo(s)": [2.26, 2.26], "C14–Mo(s)": [2.19, 2.52], "O15–Mo(s)": [2.38, 2.52], "N16–Mo(s)": [2.01, 2.12], "O17–Mo(s)": [2.15, 2.21], "H18–Mo(s)": [2.04]}, "own_bonds_Å": {"Mo1–C2": 2.6, "C2–C4": 1.44, "C4–C6": 1.39, "C6–C8": 1.44, "C2–C10": 1.52, "C8–C10": 1.51, "Mo1–C12": 2.24, "C12–O13": 1.32, "Mo1–C14": 2.03, "C14–O15": 1.27, "Mo1–N16": 2.16, "N16–O17": 1.44, "C10–H18": 1.18}, "bader_charge_e": -3.25, "bader_charges_e": {"Mo1": 0.91, "C2": -0.27, "C4": -0.07, "C6": -0.1, "C8": -0.26, "C10": -0.09, "C12": -0.08, "O13": -1.13, "C14": 0.09, "O15": -1.13, "N16": -0.7, "O17": -0.73}, "work_function_eV": {"clean": 4.27, "with_it": 4.1}, "d_band_centre_of_the_bonded_atoms_when_clean_eV": -0.15, "largest_move_of_a_slab_atom_Å": 0.44, "wavenumbers_cm-1": "102i 73 89 118 122 128 138 165 175 187 215 235 251 273 279 302 318 335 368 373 412 426 454 510 524 543 616 650 706 754 789 793 858 877 888 931 1007 1023 1040 1082 1120 1167 1215 1277 1324 1375 1418 1431 2171 2956 2991 2997 3058 3179", "structure_Å": "Mo1 0.00 0.00 1.08; C2 -1.98 0.90 2.52; H3 -1.41 0.20 3.15; C4 -1.84 2.32 2.62; H5 -0.93 2.83 2.91; C6 -3.00 2.96 2.21; H7 -3.13 4.05 2.17; C8 -4.01 1.99 1.87; H9 -5.08 2.21 1.95; C10 -3.44 0.63 2.20; H11 -4.01 -0.03 2.88; C12 -1.32 -1.81 1.25; O13 -2.62 -1.96 1.42; C14 1.68 -1.08 1.42; O15 2.82 -1.60 1.65; N16 0.88 1.97 1.25; O17 0.38 3.32 1.38; H18 -3.52 -0.02 1.22; Mo(s) 0.05 0.01 -1.53; Mo(s) -2.14 -1.25 -0.67; Mo(s) 0.02 2.55 -0.60; Mo(s) 2.34 -1.29 -0.67; Mo(s) -2.41 1.43 0.32; Mo(s) 0.17 -2.68 0.19; Mo(s) 2.41 1.31 0.12; Mo(s) -4.46 2.64 -0.71; Mo(s) -4.31 -2.61 0.07; Mo(s) 4.53 -2.57 0.08; Mo(s) 0.17 5.10 0.08"}}, "notes": ["Whatever has over nine atoms other than H is in a wider cell than the rest. Each energy is taken against its own cell's clean slab."], "doubts": ["Some of these results are doubtful; see the notes after them."], "notes_on_the_results": {"doubts": ["MoCp(CO)2(NO)* has a ring that lies on the slab, and holds its Mo by only one carbon, so it's well on the way to splitting."]}, "run_times": ["a search for a fragment's poses with the learned potential PET-MAD (125 atoms): 3,898 s on 16 vCPUs (Intel Xeon).", "a search for a step's saddles with the learned potential PET-MAD (126 atoms): 1,942 s on 16 vCPUs (Intel Xeon).", "rev-vdW-DF2 search for a saddle and its ends in our DFT code, with the learned potential PET-MAD choosing the steps (126 atoms): 26,259 s on 16 vCPUs (Intel Xeon).", "rev-vdW-DF2 relaxation of a slab in our DFT code (108 atoms): 110 s on 16 vCPUs (AMD EPYC).", "rev-vdW-DF2 single point on a slab in our DFT code, with a search for lower electronic states, 3 runs (108 to 126 atoms): 54 to 1,209 s each on 16 vCPUs (AMD EPYC, Intel Xeon).", "r²SCAN+rVV10 single point on a slab in our DFT code, with a search for lower electronic states, 2 runs (108 to 126 atoms): 330 to 393 s each on 16 vCPUs (Intel Xeon).", "optB88-vdW single point on a slab in our DFT code, with a search for lower electronic states, 2 runs (108 to 126 atoms): 64 to 80 s each on 16 vCPUs (AMD EPYC).", "RPBE single point on a slab in our DFT code, with a search for lower electronic states, 2 runs (108 to 126 atoms): 70 to 96 s each on 16 vCPUs (AMD EPYC).", "searches for saddles and their ends with a learned potential, and not DFT (126 atoms): 33 s on one shared H100.", "rev-vdW-DF2 force constants of an adsorbate by finite differences in our DFT code, 3 runs (126 atoms): 1,620 to 3,866 s each on 16 vCPUs (AMD EPYC, Intel Xeon)."]}